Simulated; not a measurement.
{"property": "hyperfine couplings of a paramagnetic defect, as ESR and ENDOR would see them", "host": "hexagonal La₂O₃", "formula": "La2O3", "defect": "Ge on a site of La next to Si on a site of La", "symbol": "Ge_La–Si_La", "charge": 1, "spin_S": "1/2", "method": "Every coupling is calculated by DFT, and not measured, in the plane-wave PAW program VASP 6.6.1 (a patched build), with the tensors as in Szász, Hornos, Marsman and Gali (Phys. Rev. B 88, 075202). Each is under its method's name: the screened hybrid HSE06; DD-PBE0, an unscreened hybrid with a share of 1/ε∞ = 0.225 of exact exchange (with ε∞ from r²SCAN in our DFT code); the meta-GGA r²SCAN; or the GGA PBEsol. With less exact exchange a trapped carrier tends to spread further. The cell has 120 sites, on r²SCAN's lattice from our DFT code, with the Γ point alone, a cutoff of 400 eV and the PAW files Ge_d_GW, La_GW, O and Si_GW. The starting structure and the spin came from an earlier search over sites, shapes and spins, in r²SCAN and HSE06 in our DFT code. HSE06 relaxed it at that spin, aiming at forces under 0.05 eV/Å. Each method was then made self-consistent at that one structure and spin, from HSE06's orbitals. The contact term includes VASP's perturbative term for the core's polarisation at O, which VASP finds with a GGA's potential in every method. It leaves out the frozen core's polarisation at Ge, La and Si. No quadrupole coupling is given for La, as the field gradient there depends too much on the PAW file or on spin–orbit coupling. The calculation is scalar-relativistic, with no spin–orbit coupling, and so has no g shift and no orbital term. It has no vibrations either. Nuclear spins, moments and abundances are from EasySpin's table, after Stone (IAEA INDC(NDS)-0658 and 0650).", "lab_check": "For nuclei other than transition-metal guests' own, the method passed its check against 73 measured couplings of 45 centres: HSE06's median error in a coupling's size was 7%, with 65 within 30%. DD-PBE0's was 7%, r²SCAN's 10% and PBEsol's 19%. HSE06's median error in 16 measured quadrupole couplings' sizes was 8%, and 58 of 71 centres had the point group of their source's model. Signs weren't checked, and many of the measured values were read from abstracts or from others' tables. Another 8 measured centres have no finished calculation.", "known_error": "In tests in HSE06 on a few centres, the largest coupling of the atom with the most spin changed by up to 7% in a cell twice as large (5 centres, in SiC, AlN, Si₃N₄ and HfO₂), by up to 3% with a higher cutoff and finer grids (9 centres), and by under 1% when relaxed further (10). In the first two of those tests, weaker couplings changed by up to 11% and 6%. All of those were at the Γ point. For five more centres in smaller cells of InGaZnO₄, In₂O₃ and ZnO, three of them at a mean-value point, the higher cutoff and finer grids changed none by over 4%. In narrower gaps the spin reaches further, and the errors are larger: for Se⁺ in Si, in PBEsol, 512 sites on a mesh changed the nearest Si's coupling by about 20%, and a weaker one by over a factor of two. Each PAW file was tested on a few small radicals or free ions, against all-electron X2C in PySCF in the same functional, with the coupling's operator by our own code. Each isotope below has VASP's error in a for the worst test with s-like spin, and for the worst with pure p or d spin, whose a comes from polarisation alone, where there was such a test. Those errors are percentages of the all-electron HSE06 value, and a positive one lies on the side away from zero. With p or d spin, much of r²SCAN's and PBEsol's difference from HSE06 in a is this error in the core's treatment, so b and the atoms' spins compare the functionals more fairly. The field gradients weren't tested in that way. Quadrupole couplings of B, Zn, Ga, Ge and In may be somewhat off. Searching 61 defects again, with three times the random moves, found a lower state at 7 of their 183 stable charges (4%).", "definitions": "Couplings are for H = S·A·I, with the state's whole spin S, and include the sign of the isotope's magnetic moment. The isotropic part a is the contact term. The axial part b is half of the dipolar principal value of largest size, so an axial tensor has a + 2b along its axis and a − b across it. At g = 2, 28.0 MHz splits a line by 1 mT. Vzz is the electric field gradient's principal value of largest size, and η is |Vxx − Vyy|/|Vzz|. In the methods other than HSE06, b and Vzz are from the principal values whose axes lie nearest to HSE06's. An atom's spin is the net spin, in electrons, of all the space that is nearer to it than to any other atom, so a vacancy's is shared among its neighbours. The parts by angular momentum are those within its PAW sphere, which misses much of a diffuse orbital and can take in some of a neighbour's. Places are in Å from the defect's middle. They and the axes are in the Cartesian frame of the primitive cell below. A small v is a vacancy.", "notes": ["In the search this charge was never the lowest, at any Fermi level in the gap, so it would be seen only out of equilibrium, as after light or irradiation."], "structure_in_HSE06": {"in_words": "One Si lies 0.88 Å from a 7-fold site of La, with 4 O at 1.64 to 1.67 Å and 2 La at 3.24 to 3.25 Å. One Ge lies 0.66 Å from a 7-fold site of La, with 3 O at 1.80 to 1.87 Å. Those two atoms are 3.73 Å apart.", "atoms_as_element_x_y_z_spin": ["Si 1.22 0.70 -1.22 0.00", "Ge -1.22 -0.70 1.22 0.50", "O -0.07 -0.04 -1.90 0.00", "O 1.28 2.35 -1.48 0.00", "O 2.68 -0.07 -1.46 0.00", "O 1.08 0.63 0.44 0.05", "O -0.78 -2.20 0.33 0.10", "O -2.29 0.43 0.32 0.10", "O -2.51 -1.43 2.36 0.14", "La 3.16 -0.42 1.11 0.00", "La 1.21 2.94 1.13 0.00", "O -0.78 2.25 2.61 0.03", "O 1.55 -1.74 2.68 0.03", "La -4.64 -0.35 0.97 0.00", "La -2.65 -3.83 0.96 0.00", "La -2.59 0.84 4.03 0.00", "La -0.58 -2.66 4.06 0.00", "O -0.68 -0.37 4.70 0.02", "O 1.37 -2.01 -3.65 0.00", "O -1.05 2.13 -3.71 0.00", "O 3.65 2.05 -3.66 0.00", "La -2.46 0.78 -2.14 0.00", "La -0.55 -2.52 -2.15 0.00"]}, "spin_on_all_atoms_by_element": {"HSE06": {"Ge": 0.5, "La": 0.03, "O": 0.48, "Si": 0.0}, "DD-PBE0": {"Ge": 0.49, "La": 0.03, "O": 0.48, "Si": 0.0}, "r²SCAN": {"Ge": 0.48, "La": 0.03, "O": 0.49, "Si": 0.0}, "PBEsol": {"Ge": 0.44, "La": 0.05, "O": 0.51, "Si": 0.0}}, "isotopes": {"⁷³Ge": {"I": "9/2", "γ/2π_MHz/T": -1.49, "Q_barn": -0.19, "natural_abundance_percent": 7.73, "tests_on_radicals": {"with s-like spin": {"all_electron_a_in_HSE06_MHz": -209, "VASP's_error_percent": {"HSE06": -3, "r²SCAN": -4, "PBEsol": 0}}, "with pure p spin": {"all_electron_a_in_HSE06_MHz": -60.2, "VASP's_error_percent": {"HSE06": -12, "r²SCAN": -18, "PBEsol": 1}}, "VASP's_error_in_b_in_HSE06_percent": -1}}, "²⁹Si": {"I": "1/2", "γ/2π_MHz/T": -8.465, "natural_abundance_percent": 4.6832, "tests_on_radicals": {"with s-like spin": {"all_electron_a_in_HSE06_MHz": -416, "VASP's_error_percent": {"HSE06": 1, "r²SCAN": -5, "PBEsol": 2}}, "with pure p spin": {"all_electron_a_in_HSE06_MHz": -145, "VASP's_error_percent": {"HSE06": 3, "r²SCAN": -15, "PBEsol": 8}}, "VASP's_error_in_b_in_HSE06_percent": -1}}, "¹⁷O": {"I": "5/2", "γ/2π_MHz/T": -5.774, "Q_barn": -0.0256, "natural_abundance_percent": 0.038, "tests_on_radicals": {"with s-like spin": {"all_electron_a_in_HSE06_MHz": -275, "VASP's_error_percent": {"HSE06": 3, "r²SCAN": 15, "PBEsol": 6}}, "with pure p spin": {"all_electron_a_in_HSE06_MHz": -58.8, "VASP's_error_percent": {"HSE06": 5, "r²SCAN": 69, "PBEsol": 19}}, "VASP's_error_in_b_in_HSE06_percent": 2}}, "¹³⁹La": {"I": "7/2", "γ/2π_MHz/T": 6.061, "Q_barn": 0.2, "natural_abundance_percent": 99.91, "tests_on_radicals": {"with pure d spin": "none", "with s-like spin": {"all_electron_a_in_HSE06_MHz": 2920, "VASP's_error_percent": {"HSE06": -8, "r²SCAN": -11, "PBEsol": -17}}, "VASP's_error_in_b_in_HSE06_percent": -2}}}, "about_the_shells": "No symmetry was imposed on the runs. The approximate point group has those of the crystal's operations that keep the nearby atoms within 0.07 Å (0.2 Å in a flexible network, if its bonds match), and the main spins and their couplings within 15%, in HSE06 or on a mesh if one was run. Spins and tensors are averaged over it, since the supercell and its k-point often have less symmetry than the defect. Where they split like nuclei by more than that, the group found is too low. A shell is the nuclei of one element that lie about as far from the defect's middle and whose principal values match within about 5% of the largest, by symmetry or by chance. Its values are their mean, and its place, neighbours and axis are those of one of them. Only the defect's own atoms, those with the most spin and the most strongly coupled are given, and none that lies nearly as close to the defect's image in the next cell. The values are for one frozen structure, whose spin can be gathered on fewer atoms than ESR finds. A real centre that hops or tunnels between like distortions shows their average, and one on another of the host's sites may differ.", "approximate_point_group": "C1", "shells": [{"nucleus": "⁷³Ge", "count": 1, "role": "the defect's own and the one with the most spin in HSE06", "place_Å": "-1.22 -0.70 1.22", "neighbours": "3 O at 1.80 to 1.87 Å", "spin_on_each_atom": {"HSE06": 0.496, "DD-PBE0": 0.49, "r²SCAN": 0.48, "PBEsol": 0.439}, "spin_in_its_sphere_in_HSE06": {"s": 0.174, "p": 0.16, "d": 0.006}, "isotropic_a_MHz": {"HSE06": -612, "DD-PBE0": -609, "r²SCAN": -599, "PBEsol": -567}, "axial_b_MHz": {"HSE06": -19.5, "DD-PBE0": -19.3, "r²SCAN": -18.7, "PBEsol": -16.0}, "principal_values_in_HSE06_MHz": [-651, -593, -592], "axis_of_b_in_HSE06": "0.74 0.43 0.52", "quadrupole_coupling_eQVzz/h_MHz": {"HSE06": -27.7, "DD-PBE0": -27.4, "r²SCAN": -26.7, "PBEsol": -23.4}, "η_in_HSE06": 0.25}, {"nucleus": "²⁹Si", "count": 1, "role": "the defect's own", "place_Å": "1.22 0.70 -1.22", "from_the_nearest_atom_with_the_most_spin_Å": 3.73, "neighbours": "4 O at 1.64 to 1.67 Å and 2 La at 3.24 to 3.25 Å", "spin_on_each_atom": {"HSE06": 0.001, "DD-PBE0": 0.001, "r²SCAN": 0.001, "PBEsol": 0.002}, "spin_in_its_sphere_in_HSE06": {"d": 0.001}, "isotropic_a_MHz": {"HSE06": -0.29, "DD-PBE0": -0.36, "r²SCAN": -0.36, "PBEsol": -0.75}, "axial_b_MHz": {"HSE06": -0.35, "DD-PBE0": -0.36, "r²SCAN": -0.37, "PBEsol": -0.36}, "principal_values_in_HSE06_MHz": [-1.0, 0.26, -0.15], "axis_of_b_in_HSE06": "0.04 0.02 1.00"}, {"nucleus": "¹⁷O", "count": 1, "place_Å": "-2.51 -1.43 2.36", "from_the_nearest_atom_with_the_most_spin_Å": 1.87, "neighbours": "1 Ge at 1.87 Å and 5 La at 2.76 to 3.01 Å", "spin_on_each_atom": {"HSE06": 0.135, "DD-PBE0": 0.136, "r²SCAN": 0.136, "PBEsol": 0.135}, "spin_in_its_sphere_in_HSE06": {"s": 0.006, "p": 0.111}, "isotropic_a_MHz": {"HSE06": -47.1, "DD-PBE0": -46.5, "r²SCAN": -52.1, "PBEsol": -41.2}, "core's_part_of_a_in_HSE06_MHz": 18.3, "axial_b_MHz": {"HSE06": -22.2, "DD-PBE0": -22.3, "r²SCAN": -22.3, "PBEsol": -20.5}, "principal_values_in_HSE06_MHz": [-91.6, -24.9, -24.9], "axis_of_b_in_HSE06": "0.87 0.49 -0.10", "quadrupole_coupling_eQVzz/h_MHz": {"HSE06": -4.61, "DD-PBE0": -4.59, "r²SCAN": -4.55, "PBEsol": -4.26}, "η_in_HSE06": 0.01}, {"nucleus": "¹⁷O", "count": 2, "place_Å": "-0.78 -2.20 0.33", "from_the_nearest_atom_with_the_most_spin_Å": 1.8, "neighbours": "1 Ge at 1.80 Å and 3 La at 2.51 to 2.72 Å", "spin_on_each_atom": {"HSE06": 0.097, "DD-PBE0": 0.098, "r²SCAN": 0.097, "PBEsol": 0.099}, "spin_in_its_sphere_in_HSE06": {"s": 0.005, "p": 0.081}, "isotropic_a_MHz": {"HSE06": -40.2, "DD-PBE0": -39.9, "r²SCAN": -43.6, "PBEsol": -37.4}, "core's_part_of_a_in_HSE06_MHz": 13.2, "axial_b_MHz": {"HSE06": -16.8, "DD-PBE0": -16.8, "r²SCAN": -16.9, "PBEsol": -15.8}, "principal_values_in_HSE06_MHz": [-73.7, -23.6, -23.3], "axis_of_b_in_HSE06": "0.28 0.78 0.57", "quadrupole_coupling_eQVzz/h_MHz": {"HSE06": -5.19, "DD-PBE0": -5.16, "r²SCAN": -5.0, "PBEsol": -4.8}, "η_in_HSE06": 0.18}, {"nucleus": "¹⁷O", "count": 1, "place_Å": "1.08 0.63 0.44", "from_the_nearest_atom_with_the_most_spin_Å": 2.77, "neighbours": "1 Si at 1.67 Å and 2 La at 2.42 to 2.43 Å", "spin_on_each_atom": {"HSE06": 0.05, "DD-PBE0": 0.05, "r²SCAN": 0.051, "PBEsol": 0.054}, "spin_in_its_sphere_in_HSE06": {"s": 0.005, "p": 0.03}, "isotropic_a_MHz": {"HSE06": -38.0, "DD-PBE0": -37.7, "r²SCAN": -41.1, "PBEsol": -33.7}, "core's_part_of_a_in_HSE06_MHz": 4.44, "axial_b_MHz": {"HSE06": -6.11, "DD-PBE0": -6.18, "r²SCAN": -6.58, "PBEsol": -6.43}, "principal_values_in_HSE06_MHz": [-50.2, -32.0, -31.8], "axis_of_b_in_HSE06": "0.78 0.45 -0.42", "quadrupole_coupling_eQVzz/h_MHz": {"HSE06": -2.21, "DD-PBE0": -2.21, "r²SCAN": -2.12, "PBEsol": -1.99}, "η_in_HSE06": 0.69}, {"nucleus": "¹³⁹La", "count": 2, "place_Å": "-4.64 -0.35 0.97", "from_the_nearest_atom_with_the_most_spin_Å": 3.44, "neighbours": "7 O at 2.33 to 2.76 Å", "spin_on_each_atom": {"HSE06": 0.002, "DD-PBE0": 0.003, "r²SCAN": 0.003, "PBEsol": 0.005}, "spin_in_its_sphere_in_HSE06": {"f": 0.001}, "isotropic_a_MHz": {"HSE06": 16.9, "DD-PBE0": 17.5, "r²SCAN": 18.8, "PBEsol": 22.7}, "axial_b_MHz": {"HSE06": 1.98, "DD-PBE0": 2.02, "r²SCAN": 2.08, "PBEsol": 2.49}, "principal_values_in_HSE06_MHz": [20.8, 15.7, 14.1], "axis_of_b_in_HSE06": "0.98 0.07 0.19"}, {"nucleus": "¹⁷O", "count": 2, "place_Å": "1.55 -1.74 2.68", "from_the_nearest_atom_with_the_most_spin_Å": 3.3, "neighbours": "5 La at 2.42 to 2.81 Å", "spin_on_each_atom": {"HSE06": 0.032, "DD-PBE0": 0.032, "r²SCAN": 0.033, "PBEsol": 0.036}, "spin_in_its_sphere_in_HSE06": {"s": 0.001, "p": 0.02}, "isotropic_a_MHz": {"HSE06": -10.8, "DD-PBE0": -10.6, "r²SCAN": -12.4, "PBEsol": -8.84}, "core's_part_of_a_in_HSE06_MHz": 3.26, "axial_b_MHz": {"HSE06": -3.97, "DD-PBE0": -4.04, "r²SCAN": -4.51, "PBEsol": -4.42}, "principal_values_in_HSE06_MHz": [-18.7, -6.81, -6.76], "axis_of_b_in_HSE06": "0.80 -0.46 0.38", "quadrupole_coupling_eQVzz/h_MHz": {"HSE06": 1.23, "DD-PBE0": 1.21, "r²SCAN": 1.06, "PBEsol": 1.06}, "η_in_HSE06": 0.14}, {"nucleus": "¹³⁹La", "count": 1, "place_Å": "-4.69 -2.66 4.04", "from_the_nearest_atom_with_the_most_spin_Å": 4.88, "neighbours": "7 O at 2.31 to 3.01 Å", "spin_on_each_atom": {"HSE06": 0.004, "DD-PBE0": 0.004, "r²SCAN": 0.004, "PBEsol": 0.006}, "spin_in_its_sphere_in_HSE06": {"p": 0.001, "d": 0.001}, "isotropic_a_MHz": {"HSE06": 12.9, "DD-PBE0": 13.2, "r²SCAN": 15.4, "PBEsol": 18.2}, "axial_b_MHz": {"HSE06": 2.39, "DD-PBE0": 2.45, "r²SCAN": 2.71, "PBEsol": 2.83}, "principal_values_in_HSE06_MHz": [17.7, 10.6, 10.5], "axis_of_b_in_HSE06": "0.66 0.38 -0.65"}], "agreement_between_methods": {"about": "Each is against HSE06. The overlap is 1 − Σ|s − s′|/Σ(|s| + |s′|) over all atoms, and is 1 where their spins are the same. The counts and the mean are over the shells above that have a principal value of 5 MHz or more in HSE06, and the mean is of the changes' sizes, in the principal value whose axis lies nearest to that of HSE06's largest. DD-PBE0 has nearly HSE06's share of exact exchange in this host, so their agreement is little test.", "DD-PBE0": {"overlap_of_the_atoms'_spins": 0.99, "shells_with_the_same_sign_of_a": "7 of 7", "same_strongest_shell": true, "mean_change_in_the_largest_principal_value_percent": 1}, "r²SCAN": {"overlap_of_the_atoms'_spins": 0.98, "shells_with_the_same_sign_of_a": "7 of 7", "same_strongest_shell": true, "mean_change_in_the_largest_principal_value_percent": 9}, "PBEsol": {"overlap_of_the_atoms'_spins": 0.94, "shells_with_the_same_sign_of_a": "7 of 7", "same_strongest_shell": true, "mean_change_in_the_largest_principal_value_percent": 15}}, "host_crystal": {"space_group": "P-3m1", "primitive_cell_Å": ["3.9352 0.0000 0.0000", "-1.9676 3.4080 0.0000", "0.0000 0.0000 6.1270"], "supercell_matrix": [[2, 4, 0], [2, -2, 0], [-1, -2, -2]], "nearest_image_Å": 13.6}, "run_times": ["a rough start in PBEsol or PBEsol+U, an HSE06 relaxation, and the couplings in HSE06 and then in the three other methods, in VASP (120 atoms): 18,995 s on 16 vCPUs (AMD EPYC)."]}